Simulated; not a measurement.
{"formula": "Ta3Al2", "space_group": "P4_132", "property": "electric field gradients and quadrupole couplings", "method": {"name": "r²SCAN", "program": "dft", "known_error": "In our tests on 74 crystals, 83 quadrupole couplings of various elements lay typically 10% from the measured ones, and within 25% four times in five, though small ones can be far off."}, "notes": ["The gradients are for atoms at rest. Vzz is the tensor's principal value of largest size. A coupling is the size of eQVzz/h, for the isotope's tabulated quadrupole moment Q (Stone, IAEA, INDC(NDS)-0833, 2021).", "Spin–orbit coupling is left out, which can move the gradients at and beside Ta. In our tests it moved some heavy elements' by next to nothing, and Bi's in Bi₂Se₃ by over half."], "caution": "Some of these results are doubtful; see the notes after them.", "structure": {"cell": {"a": 6.943}, "sites": [["Ta", "12d", 0.125, 0.2059, 0.4559], ["Al", "8c", 0.0658, 0.0658, 0.0658]], "relaxed_in": "r²SCAN", "starting_structure": "a guess, made by putting other elements into another crystal's structure, and relaxing or resizing it with learned potentials"}, "values": {"sites": {"Ta": {"Vzz_1e21_V_per_m2": 12.0, "asymmetry": 0.68, "isotope": "181Ta", "quadrupole_coupling_size_MHz": 923, "highest_NQR_line_MHz": 188}, "Al": {"Vzz_1e21_V_per_m2": -1.01, "asymmetry": 0.0, "Vzz_axis": "along ⟨111⟩", "isotope": "27Al", "quadrupole_coupling_size_MHz": 3.59, "highest_NQR_line_MHz": 1.08}}}, "ground_state": {"method": "r²SCAN", "program": "dft", "energy_above_hull_meV_per_atom": 8, "magnetic_order": "none"}, "notes_on_the_results": {"notes": ["Among the atoms of Al, Vzz lies along 4 different directions.", "By Löwdin's projections, Al's p orbital along the axis of Vzz holds 0.90 electrons, and the two across it 0.80 each on average. These counts move charge from anions to cations, so they compare only between sites with like neighbours, and to about 0.03 electron. In our tests an imbalance of under 0.2 electron followed the gradient poorly.", "At Ta, a coarser mesh of k-points may change the gradient by up to a quarter, or by 0.04 × 10²¹ V/m² where it is small.", "The remaining notes are on the crystal's structure and ground state.", "Learned potentials relaxed some other structures of this formula and put them higher, and DFT didn't calculate them, so one may still be lower."]}, "run_times": {"this_property": ["r²SCAN single point with electric field gradients (20 atoms, 9×9×9 k-mesh): 12 s on 16 vCPUs (AMD EPYC).", "r²SCAN single point with electric field gradients (20 atoms, 256 k-points): 19 s on 4 vCPUs (AMD EPYC).", "r²SCAN single point (20 atoms, 256 k-points): 29 s on 4 vCPUs (AMD EPYC).", "Together these used 6.4 vCPU-minutes."]}}